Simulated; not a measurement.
{"title": "Electromigration barriers: the Si vacancy on HfSi2(021)", "crystal": {"formula": "HfSi2", "structure": "C49", "space group": "Cmcm (63)", "r²SCAN conventional cell's edges in Å, and its angles": [3.656, 14.59, 3.641, 90.0, 90.0, 90.0]}, "face": "An ideal cut, bare and relaxed, with no search for a reconstruction or segregation. It has Si outermost. Of this plane's 6 ideal cuts it's the lowest in r²SCAN, at the exact composition. Of the 5 densest lattice planes that were compared, this has the lowest r²SCAN surface energy, as the mean of a cut's two sides. Those cuts are all between whole layers. A face with only part of its top layer wasn't among them, and can be lower.", "method": "Plane-wave PAW DFT, in a periodic slab of 90 atoms, 8.9 Å thick, with its lowest layers held, about 15 Å of vacuum and a dipole correction, at the perfect crystal's lattice at 0 K, with no spin–orbit coupling or zero-point energy. The learned potential PET-MAD proposed the starting structures, and gives none of the values. Structures and vibrations are r²SCAN's, without spin, with 0.25 eV of Gaussian smearing and k-points about 0.26 Å⁻¹ apart. Energies are single points on an interpolated mesh that is twice as fine, extrapolated from 0.15 eV of smearing to none, each with a search for lower electronic and magnetic states at 0.39 Å⁻¹. PBEsol and RPBE take those structures, scaled to their own volumes of the crystal. The smooth cutoff's middle is 360 eV in r²SCAN and 360 eV in the others. The vibrations of form 2 and the saddle of hop 8 were run separately, in 10 minutes on an H100, and aren't among its listed runs.", "lab_check": "This method missed its lab check. The main method differed from 11 measured barriers of a metal's own adatom, on faces of Al, Cu, Ir, Rh and W, by 22% on average (9 too high), and gave no value for 1 more. Our limit for passing is 20%. Vacancies, formation energies and compounds' faces are unchecked.", "our_tests": "In r²SCAN, on pure metals, larger slabs moved 47 defects' easiest barriers on average by 5% of their mean size (0.29 eV at most, and 8 by over 10%), their formation energies by 10% (0.22 eV, and 22), and 39 activation energies by 4% (0.28 eV, and 7). Denser k-points moved barriers and activation energies by under 1% on average, and δD's prefactor by up to twofold. Compounds' faces weren't tested so. A search can miss a lower form or route. ", "about": "As this defect travels it carries 1 Si atom the other way. A migration barrier is the highest saddle of the lowest route found on which the defect advances without end, over the lowest form that has the same atoms, which needn't lie on that route. How much it carries depends on its number too, so the activation energy adds its formation energy, with atoms taken from or given to the bulk. That is an effective energy at 300 °C, with the chemical potentials that the bulk's single defects set at the exact composition. δD is its number per area in equilibrium, with its vibrations' entropy, times its diffusion coefficient and an atom's volume, on a terrace with no steps or thermal expansion. Neither δD nor the activation energy is given where it forms for under 0.15 eV in this slab, since a face with so cheap a defect wouldn't stay as it was cut. Rates are from classical harmonic transition-state theory, with the forms in equilibrium with each other, and are poor for barriers under about 0.15 eV. All methods use r²SCAN's vibrations of all the free atoms, in which any mode under 0.7 THz counts as that, but for a saddle's unstable one. Diffusion is that of a walk on the listed hops. A hop with no prefactor of its own takes that of r²SCAN's limiting one, and a form with no vibrations of its own takes the entropy of r²SCAN's lowest. The walk's count of parallel paths can be threefold off. The temperatures stand for a working chip, an accelerated test and the hottest step in making its wiring, at zero pressure. The current's force isn't calculated here. Lengths are in Å, volumes in Å³, charges in e and moments in μB. Bader charges are rough, and are left out where the program found their basins unstable.", "search": {"about": "The potential tried hops of near atoms of either element into an empty site, and of two in a chain where one alone fell back. The defect had to stay within about 5 Å across, with at most three further misplaced atoms or empty sites, and no deeper than 1.6 Å. That width left out its displaced neighbours. A second search, from another seed, went on from the first. It sought no saddle over 7 eV. r²SCAN screened the likely hops by single points, and refined the lowest routes by climbing-image elastic bands.", "on the potential": {"forms": 39, "elastic bands": 134}, "in r²SCAN": {"single points": 33, "relaxations": 7, "elastic bands": 10}}, "supercell": [[9.1402, -8.1532, 0.0], [9.1402, 8.1532, 0.0], [0.0, 0.0, 24.0]], "top layers of the clean face, in r²SCAN": {"Si": {"mean Bader charge": -0.67}, "Hf": {"mean Bader charge": 1.55}}, "forms, with energies over each method's lowest": [{"form": 1, "energy, eV": {"r²SCAN": 0.0, "PBEsol": 0.0, "RPBE": 0.0}, "in r²SCAN": {"parts": [{"part": "Si vacancy", "site's depth under the top": 0.0, "neighbours": {"Si": "1 at 2.05", "Hf": "2 at 2.84, 2 at 2.92"}, "neighbours in the perfect cell": {"Si": "1 at 2.33", "Hf": "2 at 2.77, 2 at 2.82"}, "neighbours' mean Bader charges": {"Si": -1.27, "Hf": 1.52}}], "structure": {"elements, in order": "Si25Hf10Si34Hf20", "positions": [[10.9682, -5.1878, 6.5], [12.7962, -0.4143, 6.8479], [10.9682, -1.2335, 8.4739], [10.9682, -4.6131, 8.8218], [1.828, 1.339, 9.7581], [5.4841, 2.9654, 6.5], [16.4523, -0.4143, 6.8479], [14.6242, -1.2335, 8.4739], [5.4841, 3.5401, 8.8218], [5.4841, 1.339, 9.7581], [9.1402, 2.9654, 6.5], [1.828, -0.4143, 6.8479], [9.1402, 6.9197, 8.4739], [9.1402, 3.5401, 8.8218], [9.1402, 1.339, 9.7581], [12.7962, 2.9654, 6.5], [5.4841, -0.4143, 6.8479], [3.6561, -1.2335, 8.4739], [12.7962, 3.5401, 8.8218], [12.7962, 1.339, 9.7581], [7.3121, -5.1878, 6.5], [9.1402, -0.4143, 6.8479], [7.3121, -1.2335, 8.4739], [7.3121, -4.6131, 8.8218], [16.4523, 1.339, 9.7581], [12.7962, -3.1134, 7.5355], [3.6561, 1.4656, 7.7863], [7.3121, 5.0398, 7.5355], [7.3121, 1.4656, 7.7863], [10.9682, 5.0398, 7.5355], [10.9682, 1.4656, 7.7863], [5.4841, -3.1134, 7.5355], [14.6242, 1.4656, 7.7863], [9.1402, -3.1134, 7.5355], [9.1401, -6.6876, 7.7863], [12.7946, -2.0525, 10.1299], [10.9681, -2.8553, 11.7404], [10.9682, -6.2392, 12.1202], [12.7897, -0.202, 13.0708], [12.799, -3.6955, 13.4503], [10.9681, -4.4389, 14.9488], [7.3193, 6.1146, 10.1233], [14.625, -2.8493, 11.7267], [5.5073, 1.9615, 12.0975], [16.441, -0.1905, 13.0544], [7.3077, 4.4385, 13.4365], [5.488, 3.7875, 14.9586], [5.418, 0.0107, 15.3763], [10.9683, 6.1128, 10.1354], [9.144, 5.3075, 11.7135], [9.1454, 1.9559, 12.1123], [1.8281, -0.1159, 13.3412], [10.9683, 4.4548, 13.4376], [9.1559, 3.7802, 14.9615], [9.141, -0.0004, 15.3835], [5.4769, -2.0385, 10.1233], [3.6524, -2.8456, 11.7136], [12.7911, 1.956, 12.1123], [5.4955, -0.1905, 13.0545], [5.4885, -3.7146, 13.4365], [12.7809, 3.7803, 14.9616], [12.7954, -0.0003, 15.3834], [9.1418, -2.0525, 10.1299], [7.3113, -2.8491, 11.7267], [7.2889, -6.1915, 12.0975], [9.1466, -0.2021, 13.0708], [9.1375, -3.6956, 13.4504], [7.3082, -4.3657, 14.9585], [16.5186, 0.0108, 15.3761], [12.7944, -4.7503, 10.7954], [10.9682, -0.1529, 11.0945], [3.7144, 1.7803, 14.0615], [10.9682, -1.7727, 14.3095], [7.3199, 3.4154, 10.7731], [14.6204, -0.1511, 11.0956], [7.3138, 1.7214, 14.0989], [14.6406, -1.7469, 14.2901], [10.9682, 3.4098, 10.7763], [9.1632, 8.0063, 11.1231], [10.9683, 1.7243, 14.1031], [9.075, 6.362, 14.2291], [5.4764, -4.7377, 10.773], [3.6331, -0.1468, 11.1233], [14.6226, 1.7216, 14.0989], [3.7212, -1.791, 14.2292], [9.1419, -4.7503, 10.7954], [7.3159, -0.151, 11.0956], [9.0817, -6.3728, 14.0613], [7.2958, -1.747, 14.2901]]}}}, {"form": 2, "energy, eV": {"r²SCAN": 0.09, "PBEsol": 0.16, "RPBE": 0.11}, "in r²SCAN": {"parts": [{"part": "Si vacancy", "site's depth under the top": 0.0}], "other atoms far off any site, with that distance": [["Si", 1.88]], "its vibrations' entropy over form 1's, in k": 0.6, "its share of these defects at 300 °C": 0.38}}, {"form": 3, "energy, eV": {"r²SCAN": 0.26, "PBEsol": 0.2, "RPBE": 0.21}, "in r²SCAN": {"parts": [{"part": "Si vacancy", "site's depth under the top": 0.4}]}}, {"form": 4, "energy, eV": {"r²SCAN": 0.46, "PBEsol": 0.49, "RPBE": 0.42}, "in r²SCAN": {"parts": [{"part": "Si vacancy", "site's depth under the top": 0.0}], "other atoms far off any site, with that distance": [["Si", 1.71]]}}, {"form": 5, "energy, eV": {"r²SCAN": 0.78, "PBEsol": 0.72, "RPBE": 0.69}, "in r²SCAN": {"parts": [{"part": "Si vacancy", "site's depth under the top": 0.4}, {"part": "Si vacancy", "site's depth under the top": 0.0}, {"part": "Si adatom", "height over the top": 0.31, "straight beneath": "Si, 2.4 down", "neighbours": {"Si": "2 at 2.34, 1 at 2.44", "Hf": "1 at 2.90, 1 at 2.94"}}], "the parts' distances from each other": [5.26, 5.6, 4.92]}}, {"form": 6, "energy, eV": {"r²SCAN": 1.23, "PBEsol": 1.26, "RPBE": 1.08}, "in r²SCAN": {"parts": [{"part": "Si vacancy", "site's depth under the top": 0.4}], "other atoms far off any site, with that distance": [["Si", 1.76]]}}], "hops, with energies likewise": [{"hop": 1, "from form": 1, "to form": 2, "moves": ["Si goes 1.86 Å, from Si's site to off the sites"], "saddle, eV": {"r²SCAN": 0.28, "PBEsol": 0.29, "RPBE": 0.26}}, {"hop": 2, "from form": 4, "to form": 1, "moves": ["Si goes 1.7 Å, from off the sites to Si's site"], "saddle, eV": {"PBEsol": 0.5, "RPBE": 0.45}}, {"hop": 3, "from form": 3, "to form": 3, "moves": ["Si goes 3.6 Å, from Si's site to Si's site"], "saddle, eV": {"r²SCAN": 1.02, "PBEsol": 1.09, "RPBE": 0.94}, "r²SCAN Vineyard prefactor from form 1, THz": 37.0}, {"hop": 4, "from form": 4, "to form": 5, "moves": ["Si goes 2.18 Å, from off the sites to Si's site", "Si goes 2.08 Å, from Si's site to off the sites"], "saddle, eV": {"r²SCAN": 1.17, "PBEsol": 1.21, "RPBE": 1.07}}, {"hop": 5, "from form": 3, "to form": 6, "moves": ["Si goes 1.76 Å, from Si's site to off the sites"], "saddle, eV": {"r²SCAN": 1.31, "PBEsol": 1.23, "RPBE": 1.15}}, {"hop": 6, "from form": 2, "to form": 3, "moves": ["Si goes 3.74 Å, from off the sites to Si's site"], "saddle, eV": {"r²SCAN": 1.74, "PBEsol": 1.71, "RPBE": 1.55}, "r²SCAN Vineyard prefactor from form 1, THz": 7.6}, {"hop": 7, "from form": 5, "to form": 6, "moves": ["Si goes 2.17 Å, from Si's site to off the sites", "Si goes 2.1 Å, from off the sites to Si's site"], "saddle, eV": {"r²SCAN": 1.77, "PBEsol": 1.81, "RPBE": 1.6}, "r²SCAN Vineyard prefactor from form 1, THz": 19.0}, {"hop": 8, "from form": 1, "to form": 3, "moves": ["Si goes 3.61 Å, from Si's site to Si's site"], "saddle, eV": {"r²SCAN": 1.8, "PBEsol": 1.81, "RPBE": 1.62}, "r²SCAN Vineyard prefactor from form 1, THz": 16.0}], "directions": {"along [100]": {"the hops in one period of r²SCAN's route, each in some orientation and sense": [3], "limiting hop": {"r²SCAN": 3, "PBEsol": 3, "RPBE": 3}, "migration barrier, eV": {"r²SCAN": 1.02, "PBEsol": 1.09, "RPBE": 0.94, "spread": "0.15 eV, or 15% of their mean size"}, "form 1 isn't on this route, whose barrier from its own lowest form is, in eV": {"r²SCAN": 0.76, "PBEsol": 0.89, "RPBE": 0.73}, "activation energy, with its formation, eV": {"r²SCAN": 1.56, "PBEsol": 1.67, "RPBE": 1.45, "spread": "0.22 eV, or 14% of their mean size"}, "rates": {"r²SCAN unstable mode, i THz": 2.7, "r²SCAN Vineyard prefactor from form 1, in the fixed cell, THz": 37.0, "log10 of the passages over one such saddle each way, per second, over the number of defects in the lowest form": {"100 °C": {"r²SCAN": -0.2, "PBEsol": -1.1, "RPBE": 0.9, "spread": 2.0}, "300 °C": {"r²SCAN": 4.6, "PBEsol": 4.0, "RPBE": 5.3, "spread": 1.3}, "400 °C": {"r²SCAN": 5.9, "PBEsol": 5.4, "RPBE": 6.5, "spread": 1.1}}}, "log10 of the defect's own diffusion coefficient at 300 °C, in cm²/s": {"r²SCAN": -10.5, "PBEsol": -10.9, "RPBE": -9.7}, "log10 of δD, in cm³/s": {"100 °C": {"r²SCAN": -31.0, "PBEsol": -32.4, "RPBE": -29.4, "spread": 3.0}, "300 °C": {"r²SCAN": -23.6, "PBEsol": -24.5, "RPBE": -22.6, "spread": 1.9}, "400 °C": {"r²SCAN": -21.5, "PBEsol": -22.3, "RPBE": -20.7, "spread": 1.6}}, "limiting saddle, in r²SCAN": {"moving atoms": [{"element": "Si", "off the straight line": 0.61, "neighbours": {"Si": "1 at 2.25", "Hf": "1 at 2.74, 2 at 2.98"}, "Bader charge": -0.46}], "structure": {"elements, in order": "Si25Hf10Si34Hf20", "positions": [[10.9682, -5.1878, 6.5], [12.7962, -0.4143, 6.8479], [10.9682, -1.2335, 8.4739], [10.9682, -4.6131, 8.8218], [1.828, 1.339, 9.7581], [5.4841, 2.9654, 6.5], [16.4523, -0.4143, 6.8479], [14.6242, -1.2335, 8.4739], [5.4841, 3.5401, 8.8218], [5.4841, 1.339, 9.7581], [9.1402, 2.9654, 6.5], [1.828, -0.4143, 6.8479], [9.1402, 6.9197, 8.4739], [9.1402, 3.5401, 8.8218], [9.1402, 1.339, 9.7581], [12.7962, 2.9654, 6.5], [5.4841, -0.4143, 6.8479], [3.6561, -1.2335, 8.4739], [12.7962, 3.5401, 8.8218], [12.7962, 1.339, 9.7581], [7.3121, -5.1878, 6.5], [9.1402, -0.4143, 6.8479], [7.3121, -1.2335, 8.4739], [7.3121, -4.6131, 8.8218], [16.4523, 1.339, 9.7581], [12.7962, -3.1134, 7.5355], [3.6561, 1.4656, 7.7863], [7.3121, 5.0398, 7.5355], [7.3121, 1.4656, 7.7863], [10.9682, 5.0398, 7.5355], [10.9682, 1.4656, 7.7863], [5.4841, -3.1134, 7.5355], [14.6242, 1.4656, 7.7863], [9.1402, -3.1134, 7.5355], [9.1402, -6.6876, 7.7863], [12.7962, -2.0544, 10.1177], [10.9679, -2.8621, 11.7488], [10.9531, -6.2081, 12.1304], [12.7962, -0.2429, 13.0658], [12.7962, -3.684, 13.1707], [1.8088, 0.1155, 15.3967], [7.3297, 6.1096, 10.1099], [14.6246, -2.8621, 11.7488], [5.4992, 1.945, 12.1304], [16.397, -0.2593, 13.0636], [7.3427, 4.4581, 13.4164], [3.6561, 4.1751, 15.402], [5.5033, 0.1155, 15.3967], [10.9726, 6.1134, 10.1277], [9.1135, 5.2979, 11.7687], [9.1671, 1.9196, 12.0988], [1.8146, -0.2087, 13.0851], [10.9717, 4.4655, 13.471], [9.1221, 3.7765, 14.9776], [9.212, -0.0338, 15.3796], [5.4796, -2.0398, 10.1277], [3.656, -2.8398, 11.7563], [12.7962, 1.9376, 12.1009], [5.4976, -0.2087, 13.0851], [5.4805, -3.6876, 13.4709], [12.7962, 3.8005, 14.9825], [12.7962, 0.0423, 15.3817], [9.1226, -2.0435, 10.1099], [7.3387, -2.8552, 11.7687], [7.2852, -6.2335, 12.0988], [9.1954, -0.2594, 13.0636], [9.1096, -3.6951, 13.4165], [7.33, -4.3767, 14.9776], [16.3804, -0.0338, 15.3796], [12.7962, -4.765, 10.7527], [10.9724, -0.1608, 11.0816], [3.6561, 1.7567, 14.1102], [11.0399, -1.8266, 14.3139], [7.3177, 3.4093, 10.7824], [14.62, -0.1607, 11.0816], [7.4212, 1.686, 14.0821], [14.5525, -1.8266, 14.3139], [10.9697, 3.424, 10.7898], [9.1346, 8.0019, 11.1071], [10.9871, 1.739, 14.0808], [9.1328, 6.4078, 14.3256], [5.4825, -4.7292, 10.7897], [3.6561, -0.1426, 11.1111], [14.6053, 1.739, 14.0808], [3.6561, -1.7218, 14.3153], [9.1346, -4.7438, 10.7824], [7.3177, -0.1513, 11.107], [9.0311, -6.4671, 14.0821], [7.3195, -1.7454, 14.3257]]}}}, "across [100]": {"the hops in one period of r²SCAN's route, each in some orientation and sense": [7, 5, 6, 1, 2, 4], "limiting hop": {"r²SCAN": 7, "PBEsol": 7, "RPBE": 7}, "migration barrier, eV": {"r²SCAN": 1.77, "PBEsol": 1.81, "RPBE": 1.6, "spread": "0.20 eV, or 12% of their mean size"}, "activation energy, with its formation, eV": {"r²SCAN": 2.31, "PBEsol": 2.39, "RPBE": 2.12, "spread": "0.27 eV, or 12% of their mean size"}, "rates": {"r²SCAN unstable mode, i THz": 2.9, "r²SCAN Vineyard prefactor from form 1, in the fixed cell, THz": 19.0, "log10 of the passages over one such saddle each way, per second, over the number of defects in the lowest form": {"100 °C": {"r²SCAN": -10.6, "PBEsol": -11.1, "RPBE": -8.4, "spread": 2.7}, "300 °C": {"r²SCAN": -2.2, "PBEsol": -2.6, "RPBE": -0.8, "spread": 1.8}, "400 °C": {"r²SCAN": 0.1, "PBEsol": -0.2, "RPBE": 1.3, "spread": 1.5}}}, "log10 of the defect's own diffusion coefficient at 300 °C, in cm²/s": {"r²SCAN": -16.7, "PBEsol": -16.6, "RPBE": -15.1}, "log10 of δD, in cm³/s": {"100 °C": {"r²SCAN": -40.7, "PBEsol": -41.3, "RPBE": -37.8, "spread": 3.5}, "300 °C": {"r²SCAN": -29.8, "PBEsol": -30.2, "RPBE": -28.0, "spread": 2.2}, "400 °C": {"r²SCAN": -26.8, "PBEsol": -27.1, "RPBE": -25.2, "spread": 1.9}}, "limiting saddle, in r²SCAN": {"moving atoms": [{"element": "Si", "off the straight line": 0.13, "neighbours": {"Si": "1 at 2.33", "Hf": "1 at 2.65, 1 at 2.67"}, "Bader charge": -0.48}, {"element": "Si", "off the straight line": 0.2, "neighbours": {"Si": "1 at 2.33, 1 at 2.40, 1 at 2.60", "Hf": "2 at 2.81"}, "Bader charge": -0.39}], "structure": {"elements, in order": "Si25Hf10Si34Hf20", "positions": [[10.9682, -5.1878, 6.5], [12.7962, -0.4143, 6.8479], [10.9682, -1.2335, 8.4739], [10.9682, -4.6131, 8.8218], [1.828, 1.339, 9.7581], [5.4841, 2.9654, 6.5], [16.4523, -0.4143, 6.8479], [14.6242, -1.2335, 8.4739], [5.4841, 3.5401, 8.8218], [5.4841, 1.339, 9.7581], [9.1402, 2.9654, 6.5], [1.828, -0.4143, 6.8479], [9.1402, 6.9197, 8.4739], [9.1402, 3.5401, 8.8218], [9.1402, 1.339, 9.7581], [12.7962, 2.9654, 6.5], [5.4841, -0.4143, 6.8479], [3.6561, -1.2335, 8.4739], [12.7962, 3.5401, 8.8218], [12.7962, 1.339, 9.7581], [7.3121, -5.1878, 6.5], [9.1402, -0.4143, 6.8479], [7.3121, -1.2335, 8.4739], [7.3121, -4.6131, 8.8218], [16.4523, 1.339, 9.7581], [12.7962, -3.1134, 7.5355], [3.6561, 1.4656, 7.7863], [7.3121, 5.0398, 7.5355], [7.3121, 1.4656, 7.7863], [10.9682, 5.0398, 7.5355], [10.9682, 1.4656, 7.7863], [5.4841, -3.1134, 7.5355], [14.6242, 1.4656, 7.7863], [9.1402, -3.1134, 7.5355], [9.1402, -6.6876, 7.7863], [12.8139, -2.0352, 10.1144], [10.9395, -2.8803, 11.7642], [11.0041, -6.1764, 12.1254], [12.7687, -0.23, 13.0417], [12.7928, -3.7122, 13.4118], [1.7985, 0.1305, 15.3829], [7.3108, 6.1152, 10.133], [14.6054, -2.8605, 11.7497], [5.5115, 1.9435, 12.0992], [16.4387, -0.1471, 13.3428], [7.3231, 4.4571, 13.4758], [5.4671, 3.7663, 14.9514], [5.5029, 0.003, 15.3658], [10.9471, 6.1237, 10.1096], [9.1367, 5.3143, 11.7424], [9.1469, 1.9424, 12.1149], [1.8507, -0.1864, 13.0615], [10.958, 4.4701, 13.4328], [9.1543, 3.7976, 14.9853], [9.1398, -0.0149, 15.376], [5.4843, -2.048, 10.1164], [3.6313, -2.8271, 11.7102], [12.7678, 1.9383, 12.0915], [5.5061, -0.2279, 13.0513], [5.4232, -3.6395, 13.2787], [12.8679, 3.7879, 14.9669], [12.805, -0.015, 15.3654], [9.1417, -2.0496, 10.1149], [7.3509, -2.8698, 11.7896], [7.2974, -6.2752, 12.114], [9.1225, -0.2333, 13.0583], [9.1816, -3.6676, 13.388], [6.2673, -4.1382, 15.4692], [16.3985, 1.9547, 15.9108], [12.8065, -4.7425, 10.7668], [10.9592, -0.1657, 11.0918], [3.7465, 1.7001, 14.0739], [10.9542, -1.7328, 14.2404], [7.3212, 3.4181, 10.7858], [14.6424, -0.154, 11.1162], [7.3261, 1.7232, 14.0934], [14.5475, -1.8023, 14.2472], [10.9648, 3.419, 10.7813], [9.1224, 8.0167, 11.1252], [10.9698, 1.7417, 14.1225], [9.2359, 6.3935, 14.2475], [5.4895, -4.7517, 10.7858], [3.6588, -0.137, 11.0847], [14.5029, 1.7476, 14.0719], [3.648, -1.7284, 14.2666], [9.133, -4.7581, 10.8068], [7.3149, -0.1574, 11.0806], [9.1727, -6.4051, 14.0667], [7.278, -1.7837, 14.3117]]}}}}, "for reference, copper's vacancy on (111), calculated alike": {"migration barrier, eV": {"r²SCAN": 0.74, "PBEsol": 0.75, "RPBE": 0.63}, "activation energy, with its formation, eV": {"r²SCAN": 1.61, "PBEsol": 1.68, "RPBE": 1.35}}, "doubts": ["Some of these results are doubtful; see the notes after them."], "notes_on_the_results": {"doubts": ["We chose this cut among ideal ones. ", "In r²SCAN the Si adatom on (021) forms for under 0.15 eV, so in equilibrium this face wouldn't stay as it was cut."]}, "run_times": ["r²SCAN relaxation of the crystal, and its stresses in each functional, in the DFT code (6 atoms): 218 s on 16 vCPUs (AMD EPYC).", "r²SCAN relaxation of the clean face in the DFT code (18 atoms): 26 s on 16 vCPUs (Intel Xeon).", "r²SCAN relaxation, 8 runs (89 to 90 atoms): 8 to 18 s each on one H100.", "r²SCAN single point, with a search for lower electronic states, in the DFT code, 12 runs (89 to 90 atoms): 18 to 20 s each on one H100.", "PBEsol single point, with a search for lower electronic states, in the DFT code, 4 runs (89 to 90 atoms): 80 to 188 s each on 16 vCPUs (Intel Xeon, Intel Xeon 6975P-C).", "RPBE single point, with a search for lower electronic states, in the DFT code, 5 runs (89 to 90 atoms): 84 to 550 s each on 16 vCPUs (Intel Xeon).", "r²SCAN vibrations in the DFT code (90 atoms): 3,028 s on 16 vCPUs (Intel Xeon).", "search for forms and paths on a learned potential (89 atoms): 2,771 s on 16 vCPUs (AMD EPYC).", "r²SCAN single points on proposed structures in the DFT code, 7 runs (89 atoms): 11 to 18 s each on one H100.", "r²SCAN climbing-image elastic band in the DFT code, 10 runs (89 atoms): 18 to 36 s each on one H100.", "PBEsol single point, with a search for lower electronic states, in the DFT code, 11 runs (89 atoms): 11 to 21 s each on one H100.", "RPBE single point, with a search for lower electronic states, in the DFT code, 10 runs (89 atoms): 12 to 28 s each on one H100.", "r²SCAN vibrations, for some of the atoms, in the DFT code, 13 runs (89 atoms): 71 to 105 s each on one H100.", "r²SCAN single point, with a search for lower electronic states, in the DFT code, 3 runs (89 atoms): 582 to 1,215 s each on 16 vCPUs (Intel Xeon).", "search for forms and paths on a learned potential (89 atoms): 1,169 s on 32 vCPUs (AMD EPYC)."]}